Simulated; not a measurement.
{"material": "amorphous SiO₂/largely crystalline HfO₂ with an oxide layer of 50% Ce and 50% In", "family": "dipole layers between amorphous silica and largely crystalline hafnia", "design": {"dopant": "Ce", "codopant": "In", "share": 50}, "added_cations_1e14_per_cm2": {"Ce": 3.63, "In": 3.63}, "method": "Learned potentials made this structure. NEP89 quenched the two films, and PET-MAD relaxed them, and then, with every mass set to 25 u, melted the middle of the stack at 5000 K, held it at 3200 K for 4.5 ps, cooled it to 1400 K in 9 ps and then to 100 K, and relaxed it. r²SCAN at 500 eV (PAW, Γ point, dipole correction) then relaxed it for up to 12 steps, towards 0.12 eV/Å. Atoms tagged 0 stayed where the potentials put them, and those tagged 2 moved as one body. The undoped stacks' and crystalline oxides' values were calculated beforehand in the DFT code, with the same PAW files. A threshold shift is the vacuum step of a blank, which is the same stack with a layer of HfO₂, less this stack's.", "check_against_measurements": "This method missed its check: for six elements, differences between mean shifts were 0.32 V off, where 0.25 was allowed and predicting no change gives 0.44. That supports a large change's direction, and not its size. The other quantities are unchecked. No measured shift was compared for Ce. No measured shift was compared for In.", "limits": "There is no silicon channel, gate metal or fixed charge, and the layer was put at the interface by hand. The potentials have no explicit long-range electrostatics. PET-MAD's energies favour large dipoles more than r²SCAN's do, so it probably exaggerates differences between layers. The slab's free faces can set its gap. The melt's height is fixed by an assumed volume for each oxide, which the added thickness mostly repeats.", "note": "This is one small glass. Its step scatters from glass to glass by 0.6 to 1.2 V, depending on the layer, so only the mean of many is a prediction. A state's shares are as the DFT code divides it among the atoms, and another division would give other shares.", "zero_of_the_shifts": "The blank only adds HfO₂ to HfO₂, which should shift nothing, yet its vacuum step lies 0.26 ± 0.05 V from that of the stack with no layer, for an unknown cause. So the zero of these shifts is unsure by about that much, and those from the blank were mostly more negative than the measured ones.", "threshold_shift_of_all_cells_V": {"mean": -0.339, "standard_error": 0.061, "cells": 121, "mean_from_the_stack_with_no_layer": -0.083}, "r2SCAN": {"vacuum_step_hafnia_less_silica_eV": -0.54, "slab_gap_eV": 1.317, "highest_filled_state_shares": {"O": 0.94, "Si": 0.0, "Hf": 0.03, "Ce": 0.02, "In": 0.01}, "lowest_empty_state_shares": {"O": 0.04, "Si": 0.0, "Hf": 0.0, "Ce": 0.95, "In": 0.0}, "threshold_shift_V": 0.086, "largest_force_left_eV_per_angstrom": 0.757, "dopants": {"Ce": {"effective_coordination_number": 5.85, "oxygen_bond_angstrom": 2.271, "share_of_its_oxygens_on_Si": 0.4, "share_of_its_oxygens_on_Hf": 0.5}, "In": {"effective_coordination_number": 4.74, "oxygen_bond_angstrom": 2.121, "share_of_its_oxygens_on_Si": 0.58, "share_of_its_oxygens_on_Hf": 0.58}}, "Si_O_Si_bridges": 40, "oxygens_on_one_Si": 16, "O_O_bonds": 0}, "structure_from_the_learned_potentials": {"cell_angstrom": [10.5, 10.5, 30.0], "elements": "O O Si Si Si O O O Si O O Si O O Si O Si O Si Si O O O O O Si O Si O O O O Si O Si Si O O Si O O O O Si O O O O O O Si O O Si O O O O O O Si O Si O Si Si O O O Si Si O O O O O O O Hf O O Hf O Hf O Hf Hf O Hf O Hf Hf O O Hf O O O Hf O O O O O O Hf O O Hf O O Hf O O Hf O Hf O Hf O Hf Hf Hf O Hf O Hf O O O Hf O O O O O O O O O Hf O O Hf O Ce Ce In O O O Ce O O O O In O O O In Ce O O In O", "tags": "1110001110011001101110100001111000000010001001111010111100111110101110002211112111212211122112112221222112211121111121111221221112121211221111121111111111111111111111", "positions_angstrom": [[3.533, 10.018, 10.288], [9.735, 1.028, 10.543], [0.625, 6.221, 11.289], [5.177, 0.056, 7.186], [10.236, 8.836, 7.572], [8.065, 0.122, 8.885], [6.603, 4.852, 14.089], [1.688, 1.224, 11.097], [4.969, 2.27, 11.297], [1.141, 4.42, 7.966], [4.697, 5.555, 6.006], [2.189, 5.998, 13.767], [10.288, 2.051, 12.924], [2.021, 5.082, 5.601], [1.091, 3.98, 6.399], [1.994, 6.239, 12.184], [9.235, 1.574, 14.179], [6.965, 6.523, 7.149], [9.141, 10.154, 9.939], [4.888, 4.81, 9.816], [1.089, 6.338, 9.737], [5.476, 10.496, 8.749], [7.828, 6.901, 9.54], [4.266, 1.364, 6.787], [8.49, 2.088, 7.157], [3.159, 6.142, 6.131], [2.283, 10.496, 5.816], [5.187, 10.053, 10.257], [10.278, 4.878, 11.528], [10.171, 6.636, 18.924], [5.35, 6.234, 10.422], [9.384, 10.019, 6.776], [2.674, 8.983, 6.329], [4.204, 9.258, 6.907], [2.622, 1.268, 6.799], [8.585, 3.684, 6.813], [8.774, 4.814, 7.993], [2.877, 6.382, 7.719], [2.744, 0.92, 9.909], [6.706, 0.15, 6.58], [2.934, 7.616, 5.448], [1.292, 8.655, 7.161], [7.216, 0.958, 18.618], [8.154, 0.487, 7.307], [1.854, 2.555, 6.221], [8.544, 9.305, 11.176], [3.255, 4.784, 9.697], [7.849, 1.01, 13.571], [5.614, 3.661, 10.719], [9.471, 7.399, 7.379], [7.254, 6.348, 13.761], [7.084, 4.106, 6.222], [3.488, 2.94, 15.206], [0.27, 0.971, 11.777], [5.712, 0.765, 11.252], [5.952, 8.681, 10.687], [10.009, 3.853, 5.966], [5.543, 4.683, 8.369], [6.408, 0.405, 16.054], [10.272, 7.479, 11.843], [9.578, 8.822, 12.367], [0.0, 4.838, 16.553], [6.414, 10.447, 17.658], [2.164, 1.002, 8.359], [6.645, 7.17, 10.666], [2.068, 5.464, 8.782], [4.645, 2.55, 12.824], [3.816, 2.093, 10.146], [9.99, 0.496, 15.061], [8.352, 6.4, 8.012], [6.032, 5.204, 6.896], [10.206, 9.215, 9.153], [9.462, 3.296, 22.908], [1.956, 10.157, 22.289], [9.778, 1.612, 20.81], [7.744, 9.144, 20.76], [4.592, 7.883, 16.98], [9.988, 8.525, 17.203], [3.399, 8.557, 22.738], [5.845, 4.865, 16.629], [7.716, 4.47, 20.777], [8.973, 8.516, 19.104], [10.04, 8.64, 24.552], [5.942, 3.68, 21.511], [1.987, 1.562, 24.214], [3.168, 1.52, 22.551], [9.031, 1.899, 18.769], [5.113, 5.686, 21.699], [7.804, 4.459, 16.082], [4.216, 3.339, 22.704], [8.773, 1.377, 22.703], [0.671, 0.04, 20.605], [0.128, 8.597, 20.408], [6.897, 4.713, 23.448], [6.044, 10.306, 21.527], [4.739, 10.471, 17.928], [9.853, 6.99, 22.667], [7.299, 7.703, 24.479], [6.024, 6.577, 23.527], [2.765, 5.157, 16.948], [9.967, 10.132, 22.413], [1.591, 3.512, 22.414], [2.068, 8.608, 24.368], [6.938, 1.886, 21.821], [0.219, 9.995, 12.454], [0.713, 6.883, 24.128], [1.81, 6.772, 22.429], [2.06, 1.72, 20.749], [6.06, 7.212, 20.528], [2.271, 10.298, 19.09], [1.979, 4.987, 24.437], [3.66, 1.57, 19.062], [2.315, 8.84, 16.608], [10.315, 1.895, 17.251], [3.624, 8.083, 15.299], [2.991, 8.153, 20.777], [8.806, 5.2, 22.669], [4.586, 1.05, 20.747], [1.202, 3.614, 20.397], [8.739, 5.887, 14.316], [1.227, 6.857, 20.427], [3.11, 5.133, 22.728], [0.599, 3.345, 24.108], [2.475, 5.144, 20.642], [8.469, 8.5, 23.074], [9.982, 1.38, 24.396], [3.534, 8.691, 18.747], [10.282, 5.19, 20.97], [8.019, 3.566, 17.88], [7.466, 10.293, 23.072], [4.388, 4.498, 18.089], [10.003, 5.171, 24.449], [7.22, 9.012, 17.739], [5.483, 8.348, 22.29], [7.506, 6.844, 22.073], [7.681, 6.899, 19.36], [4.028, 6.723, 23.789], [4.394, 10.481, 22.976], [8.266, 6.066, 17.07], [9.863, 10.471, 18.903], [8.811, 5.105, 19.173], [5.154, 6.25, 18.942], [2.417, 3.227, 18.71], [0.774, 10.23, 24.002], [2.355, 1.17, 16.682], [1.606, 3.37, 16.487], [6.798, 9.748, 14.078], [4.686, 4.148, 14.134], [6.483, 7.477, 14.7], [4.663, 2.52, 17.552], [7.171, 6.812, 12.185], [0.626, 10.402, 16.853], [1.424, 4.628, 14.188], [2.147, 7.184, 18.64], [3.793, 6.072, 14.121], [8.669, 8.733, 13.68], [9.974, 4.398, 13.449], [4.882, 3.526, 19.853], [4.396, 9.769, 14.597], [10.186, 3.588, 19.103], [6.431, 7.029, 17.265], [0.778, 6.774, 16.898], [8.972, 3.088, 14.804], [5.271, 8.948, 19.855], [4.316, 1.135, 15.878], [1.724, 7.265, 14.686]]}, "structure_after_r2SCAN": {"cell_angstrom": [10.5, 10.5, 30.0], "elements": "O O Si Si Si O O O Si O O Si O O Si O Si O Si Si O O O O O Si O Si O O O O Si O Si Si O O Si O O O O Si O O O O O O Si O O Si O O O O O O Si O Si O Si Si O O O Si Si O O O O O O O Hf O O Hf O Hf O Hf Hf O Hf O Hf Hf O O Hf O O O Hf O O O O O O Hf O O Hf O O Hf O O Hf O Hf O Hf O Hf Hf Hf O Hf O Hf O O O Hf O O O O O O O O O Hf O O Hf O Ce Ce In O O O Ce O O O O In O O O In Ce O O In O", "tags": "1110001110011001101110100001111000000010001001111010111100111110101110002211112111212211122112112221222112211121111121111221221112121211221111121111111111111111111111", "positions_angstrom": [[3.542, 10.005, 10.287], [9.684, 0.954, 10.645], [0.669, 6.136, 11.247], [5.177, 0.056, 7.186], [10.236, 8.836, 7.572], [8.065, 0.122, 8.885], [6.631, 4.855, 13.917], [1.66, 1.126, 11.095], [4.983, 2.257, 11.303], [1.141, 4.42, 7.966], [4.697, 5.555, 6.006], [2.24, 6.1, 13.68], [10.366, 1.858, 13.054], [2.021, 5.082, 5.601], [1.091, 3.98, 6.399], [2.067, 6.22, 12.087], [9.074, 1.509, 14.096], [6.965, 6.523, 7.149], [9.112, 10.111, 9.954], [4.886, 4.814, 9.817], [1.066, 6.333, 9.696], [5.476, 10.496, 8.749], [7.835, 6.895, 9.524], [4.266, 1.364, 6.787], [8.49, 2.088, 7.157], [3.159, 6.142, 6.131], [2.283, 10.496, 5.816], [5.196, 10.05, 10.254], [10.397, 4.746, 11.49], [10.276, 6.567, 18.779], [5.359, 6.229, 10.428], [9.384, 10.019, 6.776], [2.674, 8.983, 6.329], [4.204, 9.258, 6.907], [2.622, 1.268, 6.799], [8.585, 3.684, 6.813], [8.774, 4.814, 7.993], [2.877, 6.382, 7.719], [2.743, 0.898, 9.916], [6.706, 0.15, 6.58], [2.934, 7.616, 5.448], [1.292, 8.655, 7.161], [7.266, 0.871, 18.659], [8.154, 0.487, 7.307], [1.854, 2.555, 6.221], [8.569, 9.19, 11.165], [3.252, 4.792, 9.698], [7.758, 0.928, 13.364], [5.595, 3.656, 10.711], [9.471, 7.399, 7.379], [7.312, 6.35, 13.694], [7.084, 4.106, 6.222], [3.414, 3.002, 15.026], [0.279, 0.839, 11.819], [5.727, 0.789, 11.179], [5.962, 8.676, 10.624], [10.009, 3.853, 5.966], [5.543, 4.683, 8.369], [6.475, 0.79, 16.055], [10.267, 7.332, 11.828], [9.602, 8.688, 12.33], [0.06, 4.794, 16.542], [6.424, 10.569, 17.551], [2.164, 1.002, 8.359], [6.649, 7.183, 10.64], [2.068, 5.464, 8.782], [4.77, 2.527, 12.86], [3.761, 2.104, 10.211], [9.383, 0.336, 15.169], [8.352, 6.4, 8.012], [6.032, 5.204, 6.896], [10.206, 9.215, 9.153], [9.627, 3.257, 22.734], [2.121, 10.118, 22.115], [9.959, 1.588, 20.645], [7.934, 9.136, 20.597], [4.644, 7.788, 16.893], [10.048, 8.452, 17.051], [3.563, 8.518, 22.563], [5.766, 4.683, 16.39], [7.78, 4.494, 20.519], [9.185, 8.486, 18.997], [10.205, 8.602, 24.378], [6.075, 3.623, 21.309], [2.152, 1.523, 24.04], [3.332, 1.482, 22.377], [9.117, 1.857, 18.615], [5.245, 5.627, 21.53], [7.706, 4.354, 15.914], [4.381, 3.3, 22.53], [8.938, 1.339, 22.529], [0.835, 0.018, 20.447], [0.3, 8.561, 20.238], [7.062, 4.674, 23.274], [6.23, 10.262, 21.344], [4.78, 10.478, 17.812], [10.018, 6.952, 22.492], [7.464, 7.665, 24.305], [6.189, 6.538, 23.353], [2.787, 5.147, 16.854], [10.132, 10.093, 22.238], [1.756, 3.474, 22.24], [2.232, 8.57, 24.194], [7.108, 1.863, 21.632], [0.254, 9.848, 12.461], [0.878, 6.844, 23.953], [1.975, 6.733, 22.255], [2.209, 1.687, 20.611], [6.195, 7.126, 20.356], [2.352, 10.325, 18.892], [2.144, 4.949, 24.263], [3.773, 1.562, 18.97], [2.433, 8.822, 16.524], [10.406, 1.833, 17.09], [3.766, 8.128, 15.191], [3.152, 8.14, 20.601], [8.971, 5.161, 22.494], [4.737, 0.975, 20.6], [1.261, 3.56, 20.253], [8.768, 5.821, 14.268], [1.346, 6.774, 20.279], [3.275, 5.094, 22.554], [0.763, 3.306, 23.934], [2.596, 5.079, 20.418], [8.634, 8.461, 22.9], [10.147, 1.341, 24.222], [3.615, 8.692, 18.594], [10.444, 5.147, 20.851], [8.063, 3.437, 17.673], [7.631, 10.255, 22.898], [4.402, 4.46, 17.943], [10.168, 5.132, 24.275], [7.232, 9.156, 17.206], [5.648, 8.309, 22.116], [7.664, 6.814, 21.879], [7.788, 6.972, 19.1], [4.193, 6.685, 23.615], [4.559, 10.442, 22.801], [8.217, 5.917, 16.938], [9.97, 10.433, 18.751], [8.857, 5.062, 18.878], [5.356, 6.087, 18.772], [2.401, 3.122, 18.541], [0.939, 10.191, 23.828], [2.279, 1.043, 16.133], [1.633, 3.295, 16.349], [7.308, 9.709, 14.623], [4.706, 4.21, 14.081], [6.582, 7.421, 14.726], [4.556, 2.482, 17.342], [7.217, 6.838, 12.14], [0.68, 10.314, 16.675], [1.414, 4.798, 14.204], [2.244, 7.17, 18.496], [3.848, 6.141, 14.032], [8.803, 8.543, 13.704], [10.018, 4.381, 13.42], [4.931, 3.407, 19.678], [4.654, 9.779, 14.641], [10.194, 3.541, 18.99], [6.522, 7.067, 17.158], [0.944, 6.693, 16.75], [8.906, 3.041, 14.672], [5.461, 8.837, 19.594], [4.337, 1.189, 15.598], [1.814, 7.417, 14.536]]}, "run_times": ["melt and quench of 2 cells with the learned potential PET-MAD, 64 runs (166 atoms): 2,064 to 6,425 s each on 4 vCPUs (AMD EPYC, Intel Xeon).", "r²SCAN relaxation, 127 runs (166 atoms): 439 to 4,465 s each on 16 vCPUs (AMD EPYC, Intel Xeon).", "HSE06 single point, 4 runs (166 atoms): 802 to 1,595 s each on 16 vCPUs (AMD EPYC, Intel Xeon).", "r²SCAN relaxation, with no result as it passed its time limit: 21,604 s on 16 vCPUs (AMD EPYC)."]}